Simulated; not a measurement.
{"formula": "Zr5VRu4", "space_group": "P4/mmm", "property": "electric field gradients and quadrupole couplings", "method": {"name": "r²SCAN", "program": "dft", "known_error": "In our tests on 74 crystals, none a known magnet or with a U, 83 quadrupole couplings lay typically 10% from the measured ones, but small ones can be far off, and in four salts with nearly degenerate d orbitals Fe's Mössbauer splittings were mostly 1.6 to 3 times too large."}, "notes": ["The gradients are for atoms at rest. Vzz is the tensor's principal value of largest size. A coupling is the size of eQVzz/h, for the isotope's tabulated quadrupole moment Q (Stone, IAEA, INDC(NDS)-0833, 2021). A site's number counts its element's sites in the structure's order.", "The gradients are those of the magnetic state, whose order, uneven filling of the orbitals or slight distortion can give a site a gradient or an asymmetry that the structure's symmetry forbids. Where it makes a site's atoms differ, the largest is given. An NQR line leaves out the hyperfine field of that order, which would split it.", "The remaining notes are on the crystal's structure and ground state.", "r²SCAN can give a metal moments that are too large, or that the real one lacks, and can choose the wrong order."], "structure": {"cell": {"a": 3.278, "c": 16.468}, "sites": [["Zr", "1a", 0, 0, 0], ["Zr", "2g", 0, 0, 0.1971], ["Zr", "2g", 0, 0, 0.3938], ["V", "1d", 0.5, 0.5, 0.5], ["Ru", "2h", 0.5, 0.5, 0.0989], ["Ru", "2h", 0.5, 0.5, 0.2964]], "relaxed_in": "r²SCAN", "starting_structure": "a calculated one from the Alexandria database"}, "values": {"sites": {"Zr1": {"Vzz_1e21_V_per_m2": null}, "Zr2": {"Vzz_1e21_V_per_m2": null}, "Zr3": {"Vzz_1e21_V_per_m2": -0.9, "asymmetry": 0.0, "isotope": "91Zr", "quadrupole_coupling_size_MHz": 3.83, "highest_NQR_line_MHz": 1.15}, "V": {"Vzz_1e21_V_per_m2": 4.36, "asymmetry": 0.0, "Vzz_axis": "along c", "isotope": "51V", "quadrupole_coupling_size_MHz": 5.48, "highest_NQR_line_MHz": 1.17}, "Ru1": {"Vzz_1e21_V_per_m2": -1.08, "asymmetry": 0.0, "isotope": "101Ru", "quadrupole_coupling_size_MHz": 12.1, "highest_NQR_line_MHz": 3.62}, "Ru2": {"Vzz_1e21_V_per_m2": -1.92, "asymmetry": 0.0, "isotope": "101Ru", "quadrupole_coupling_size_MHz": 21.3, "highest_NQR_line_MHz": 6.4}}}, "ground_state": {"method": "r²SCAN", "program": "dft", "energy_above_hull_meV_per_atom": 0, "magnetic_order": "antiferromagnetic"}, "notes_on_the_results": {"notes": ["In 10²¹ V/m², Vzz comes out as −0.12 (asymmetry 0.00) at Zr1 and +0.26 (asymmetry 0.00) at Zr2. That isn't given as a value, since it changes much with the k-points.", "By Löwdin's projections, V's d orbitals hold 3.83 electrons, and dxy + dx²−y² − (dxz + dyz)/2 − dz² is +0.06, with z along the axis of Vzz. These counts move charge from anions to cations, so they compare only between sites with like neighbours, and to about 0.03 electron. A positive imbalance makes Vzz more positive, but uneven p orbitals, which aren't counted, often outweigh it.", "At Zr3, Ru1 and Ru2, a coarser mesh of k-points may change the gradient by up to a quarter, or by 0.04 × 10²¹ V/m² where it is small."]}, "run_times": {"this_property": ["r²SCAN single point with electric field gradients, 2 runs (20 atoms, spin-polarised): 32 s (588 k-points) and 53 s (256 k-points) on 16 vCPUs.", "r²SCAN single point (20 atoms, 512 k-points, spin-polarised): 1.7 min on 16 vCPUs (Intel Xeon).", "Together these used 50 vCPU-minutes."]}}